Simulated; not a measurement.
{"formula": "Pt3Sn", "space_group": "P6_3/mmc", "property": "Mössbauer parameters", "of": {"nucleus": "119Sn"}, "method": {"name": "r²SCAN", "program": "dft", "known_error": "In our tests its isomer shifts missed 27 measured ones by 0.12 mm/s on average, and its splittings were typically a quarter off, and too large for tin(II)."}, "notes": ["The parameters are for atoms at rest. Velocities are for the γ ray of 23.87 keV. The splitting has the sign of eQVzz, for the excited level's tabulated quadrupole moment Q of −132 mb (Stone, IAEA, INDC(NDS)-0833, 2021).", "The isomer shift is against CaSnO₃ or SnO₂, from the density at the nucleus by a straight line that is fitted to the measured shifts of 27 sites. How well it ranks similar crystals hasn't been tested.", "Spin–orbit coupling is left out, which can move the gradients at and beside Pt and Sn. In our tests it moved some heavy elements' by next to nothing, and Bi's in Bi₂Se₃ by over half."], "structure": {"cell": {"a": 5.714, "c": 4.625}, "sites": [["Pt", "6h", 0.8342, 0.6684, 0.25], ["Sn", "2c", "1/3", "2/3", 0.25]], "relaxed_in": "r²SCAN", "starting_structure": "a calculated one from the Alexandria database"}, "values": {"sites": {"Sn": {"isomer_shift_mm_per_s": 1.17, "quadrupole_splitting_mm_per_s": 0.35, "Vzz_1e21_V_per_m2": -4.24, "asymmetry": 0, "Vzz_axis": "along c"}}}, "ground_state": {"method": "r²SCAN", "program": "dft", "energy_above_hull_meV_per_atom": 84, "magnetic_order": "none"}, "notes_on_the_results": {"notes": ["By Löwdin's projections, Sn's valence shell holds 1.37 s and 2.67 p electrons, of which the p orbital along the axis of Vzz holds 0.93 electrons, and the two across it 0.87 each on average. These counts move charge from anions to cations, so they compare only between sites with like neighbours, and to about 0.03 electron. In our tests an imbalance of under 0.2 electron followed the gradient poorly. In a few test crystals an s electron was worth about +3.6 mm/s of shift, and a p electron −0.4.", "The remaining notes are on the crystal's structure and ground state.", "The crystal lies 84 meV per atom above another structure of this formula, a measured one (COD 1523555) in space group Pm-3m."]}, "run_times": {"this_property": ["r²SCAN single point with electric field gradients (8 atoms, 3,528 k-points): 9 s on 16 vCPUs (Intel Xeon).", "r²SCAN single point with electric field gradients (8 atoms, 1,694 k-points): 32 s on 4 vCPUs (Intel Xeon).", "r²SCAN single point (8 atoms, 891 k-points): 31 s on 4 vCPUs (Intel Xeon).", "Together these used 6.6 vCPU-minutes."]}}